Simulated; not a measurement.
{"title": "The residual resistivity of amorphous Ni5Al3", "composition, at.%": {"Ni": 62.5, "Al": 37.5}, "the perfect crystal": "Ni5Al3 (space group Cmmm), Cmmm (65)", "series": ["The residual resistivity of amorphous Ni–Al", "The residual resistivity of Ni5Al3 (space group Cmmm) as it loses its order", "The residual resistivity of amorphous aluminides"], "method": "The Kubo–Greenwood formula, summed by our own script on the levels and velocities of plane-wave PAW DFT in VASP 6.6.1, in PBEsol, r²SCAN and LDA, all on structures that PBEsol relaxed at 400 eV on 2×2×2 k-points. Each method has one self-consistent run on each cell, on 8 other inequivalent k-points, at 400 eV, with a Gaussian smearing of 0.1 eV and the PBE PAW datasets Al and Ni. The moments are collinear and began parallel, but were free to turn over, and no other magnetic order was tried. Each spin's resistivity is fitted alone, and the two are combined in parallel, as if no spin flipped. PBEsol comes first, since r²SCAN tends to overestimate metals' moments. Since weak moments are easily lost, each run's charge first settled without spin, and moments of 0.4 μB on each Ni then had 20 steps of plain mixing, before Pulay's. The atoms' relaxation lacked that care, and may have had smaller moments or none. The perfect crystal was run without spin. A periodic cell conducts perfectly by itself, so each one's conductivity, as a mean over directions, was summed with an added scattering rate η of 0.1 to 0.5 eV (a Lorentzian's half width), and fitted to 1/(ρ + aη) + cη. The result is the cells' mean ρ, and the extrapolation is our own. The atoms are at rest, so it leaves out phonons, as well as grain boundaries, surfaces, spin–orbit coupling and localisation beyond the cell.", "structures found by": "Three glasses of 144 atoms in a cube were quenched on the learned potential PET-MAD-XS, which has no spin, with every mass set to 40 u. Each random packing was held at 3200 K for 4 ps, cooled to 960 K at a fixed volume, in 20 ps, and then further at zero pressure. The learned potential PET-MAD relaxed its atoms, and PBEsol then relaxed those and its volume. That is a far faster quench than any real one, and a deposited film may be less dense, differently ordered, partly crystalline or of several phases.", "our tests": "We haven't tested the size of the glass's cell, or the speed of its quench.", "lab check": "This method missed its lab check on glasses. r²SCAN (or PBEsol, for one with moments) was off by a factor of 1.5 on average, where our limit for passing is 1.35, against the measured resistivities of 14 amorphous alloys of transition metals with Si, Al or N. It was too low for 12 of them, and sevenfold too low for the richest in Si. It also put two of Ti with Si in the wrong order, among three pairs that differ only in composition. All were of two elements, only one had N, and none had Cu, Ru, Rh, Ir, B, C, O or two transition metals.", "doubts": ["Its moments began parallel, and its electrons' spins never flip. Unaligned moments or spin–orbit coupling could raise the value. r²SCAN tends to overestimate metals' moments."], "results": {"PBEsol": {"the residual resistivity, in µΩ·cm": 86.9, "the same from each cell alone, µΩ·cm": [85.3, 94.0, 81.4], "the same from η of 0.2 to 0.6 eV, µΩ·cm": 89.4, "the same for each spin alone, along the starting moments and against them, as a mean over the cells with spin, µΩ·cm": [170, 170], "states at the Fermi level, per eV and atom": 0.6, "the perfect crystal's states there": 0.55, "energy over the perfect crystal, eV per atom": 0.173, "mean and largest size of an atom's moment, μB": [0.0, 0.0], "each cell's net moment and the sum of its atoms' moments' sizes, μB": [[0.0, 0.0], [0.0, 0.0], [0.0, 0.0]]}, "r²SCAN": {"the residual resistivity, in µΩ·cm": 90.9, "the same from each cell alone, µΩ·cm": [89.4, 97.7, 85.5], "the same from η of 0.2 to 0.6 eV, µΩ·cm": 93.4, "the same for each spin alone, along the starting moments and against them, as a mean over the cells with spin, µΩ·cm": [180, 180], "states at the Fermi level, per eV and atom": 0.58, "the perfect crystal's states there": 0.51, "energy over the perfect crystal, eV per atom": 0.182, "mean and largest size of an atom's moment, μB": [0.01, 0.22]}, "LDA": {"the residual resistivity, in µΩ·cm": 84.5, "the same from each cell alone, µΩ·cm": [82.9, 91.5, 79.1], "the same from η of 0.2 to 0.6 eV, µΩ·cm": 87.0, "the same for each spin alone, along the starting moments and against them, as a mean over the cells with spin, µΩ·cm": [170, 170], "states at the Fermi level, per eV and atom": 0.59, "the perfect crystal's states there": 0.55, "energy over the perfect crystal, eV per atom": 0.177, "mean and largest size of an atom's moment, μB": [0.0, 0.0], "each cell's net moment and the sum of its atoms' moments' sizes, μB": [[0.0, 0.0], [0.0, 0.0], [0.0, 0.0]]}}, "the methods' range, as % of their mean": 7, "each element's rough share of the states at the Fermi level within the atoms' spheres, in PBEsol, %": {"Ni": 95, "Al": 5}, "the relaxed cells, in PBEsol": {"density, g/cm³": 6.62, "the perfect crystal's density, g/cm³": 6.89, "swelling over the perfect crystal with as many atoms, % by volume (unsure by 0.5 points or more)": 4.0, "shortest and typical distance from an atom of the first element to the nearest of the second, Å": {"Al–Al": [2.52, 2.67], "Al–Ni": [2.21, 2.34], "Ni–Ni": [2.24, 2.39]}}, "the first cell": {"vectors, Å": [[11.915, 0.0, 0.0], [0.0, 11.915, 0.0], [0.0, 0.0, 11.915]], "atoms, Å": [["Al", 11.47, 2.12, 2.34], ["Al", 4.13, 0.21, 0.17], ["Al", 0.48, 8.14, 7.25], ["Al", 0.03, 8.68, 4.26], ["Al", 4.52, 9.27, 6.43], ["Al", 0.16, 3.24, 10.74], ["Al", 6.88, 5.53, 10.13], ["Al", 4.29, 11.26, 8.09], ["Al", 6.75, 0.96, 0.19], ["Al", 5.2, 3.17, 11.4], ["Al", 9.1, 7.26, 6.83], ["Al", 3.44, 6.75, 5.47], ["Al", 2.01, 5.45, 11.05], ["Al", 3.04, 3.25, 7.79], ["Al", 7.83, 3.61, 1.02], ["Al", 4.88, 4.81, 6.77], ["Al", 2.62, 1.93, 1.58], ["Al", 7.32, 4.36, 5.06], ["Al", 4.98, 6.82, 8.77], ["Al", 5.56, 0.97, 3.89], ["Al", 9.46, 3.7, 3.34], ["Al", 4.03, 10.32, 4.04], ["Al", 11.59, 5.54, 0.65], ["Al", 6.77, 0.36, 8.05], ["Al", 7.23, 7.13, 4.52], ["Al", 0.42, 10.46, 6.19], ["Al", 6.86, 9.35, 2.62], ["Al", 0.32, 4.59, 5.25], ["Al", 11.59, 9.46, 11.81], ["Al", 7.08, 9.57, 10.14], ["Al", 4.06, 6.84, 0.67], ["Al", 3.33, 1.74, 5.57], ["Al", 4.2, 9.49, 11.49], ["Al", 9.92, 11.41, 8.41], ["Al", 2.41, 8.38, 2.93], ["Al", 8.55, 11.03, 0.72], ["Al", 6.97, 2.91, 7.21], ["Al", 9.33, 4.55, 6.98], ["Al", 1.75, 9.19, 10.0], ["Al", 8.71, 10.52, 4.58], ["Al", 7.81, 6.48, 0.56], ["Al", 0.68, 0.7, 4.9], ["Al", 5.42, 4.21, 2.63], ["Al", 10.48, 11.87, 11.22], ["Al", 9.37, 1.02, 3.71], ["Al", 10.91, 2.37, 7.13], ["Al", 2.33, 4.61, 3.0], ["Al", 10.69, 7.8, 9.63], ["Al", 4.16, 1.52, 9.6], ["Al", 9.0, 2.36, 10.72], ["Al", 10.77, 6.54, 3.24], ["Al", 0.79, 4.52, 8.39], ["Al", 0.92, 11.85, 9.68], ["Al", 10.03, 9.23, 2.23], ["Ni", 2.25, 1.46, 11.12], ["Ni", 1.53, 6.05, 6.7], ["Ni", 1.87, 6.22, 1.41], ["Ni", 5.7, 7.19, 6.47], ["Ni", 6.64, 1.96, 9.77], ["Ni", 9.49, 8.25, 4.55], ["Ni", 3.22, 7.45, 10.39], ["Ni", 10.13, 0.34, 5.92], ["Ni", 5.07, 8.19, 4.26], ["Ni", 4.93, 1.85, 7.4], ["Ni", 8.83, 1.62, 8.05], ["Ni", 1.21, 3.67, 0.86], ["Ni", 5.1, 1.95, 1.63], ["Ni", 1.2, 2.63, 6.36], ["Ni", 5.35, 5.58, 4.56], ["Ni", 2.99, 7.82, 7.77], ["Ni", 0.17, 7.76, 1.8], ["Ni", 2.85, 10.67, 1.87], ["Ni", 6.05, 7.05, 2.25], ["Ni", 8.38, 7.55, 10.45], ["Ni", 8.9, 2.66, 5.6], ["Ni", 0.63, 7.36, 11.31], ["Ni", 9.2, 5.71, 4.78], ["Ni", 1.16, 6.85, 9.09], ["Ni", 4.48, 5.39, 10.67], ["Ni", 1.59, 10.54, 4.0], ["Ni", 7.46, 11.88, 2.7], ["Ni", 5.11, 11.37, 2.19], ["Ni", 7.41, 0.83, 5.43], ["Ni", 4.54, 9.17, 9.17], ["Ni", 3.1, 5.45, 8.6], ["Ni", 7.06, 5.44, 7.5], ["Ni", 5.95, 5.18, 0.58], ["Ni", 1.32, 6.55, 4.07], ["Ni", 8.55, 7.41, 2.55], ["Ni", 11.0, 10.85, 4.02], ["Ni", 2.2, 8.78, 5.54], ["Ni", 3.8, 6.47, 2.99], ["Ni", 5.49, 2.96, 5.21], ["Ni", 0.15, 1.31, 0.24], ["Ni", 9.55, 5.33, 1.65], ["Ni", 11.25, 6.82, 5.59], ["Ni", 7.5, 5.2, 2.86], ["Ni", 5.86, 7.6, 11.11], ["Ni", 6.37, 10.47, 4.65], ["Ni", 10.24, 9.54, 6.43], ["Ni", 10.87, 1.42, 9.49], ["Ni", 2.95, 4.28, 5.39], ["Ni", 10.46, 3.35, 0.61], ["Ni", 8.03, 8.79, 0.56], ["Ni", 0.48, 10.01, 2.04], ["Ni", 11.1, 2.55, 4.69], ["Ni", 5.65, 11.49, 10.14], ["Ni", 3.84, 2.86, 3.5], ["Ni", 7.53, 8.87, 6.14], ["Ni", 8.91, 9.18, 8.41], ["Ni", 2.79, 11.27, 5.9], ["Ni", 4.55, 8.91, 1.91], ["Ni", 1.43, 11.14, 0.04], ["Ni", 3.14, 11.23, 10.11], ["Ni", 0.24, 0.41, 7.47], ["Ni", 2.14, 8.75, 0.54], ["Ni", 11.8, 4.43, 2.85], ["Ni", 8.96, 1.48, 1.26], ["Ni", 11.11, 6.08, 7.8], ["Ni", 5.12, 11.84, 6.03], ["Ni", 3.59, 4.25, 0.94], ["Ni", 2.91, 3.52, 10.23], ["Ni", 9.53, 9.76, 10.68], ["Ni", 7.32, 2.53, 3.26], ["Ni", 8.2, 0.04, 10.22], ["Ni", 2.58, 0.85, 7.76], ["Ni", 1.09, 2.28, 8.85], ["Ni", 9.04, 5.98, 8.9], ["Ni", 10.36, 3.77, 9.02], ["Ni", 8.01, 3.81, 9.1], ["Ni", 10.13, 7.49, 0.25], ["Ni", 8.26, 11.02, 6.85], ["Ni", 5.27, 3.86, 8.95], ["Ni", 1.48, 2.58, 3.81], ["Ni", 10.64, 11.66, 1.76], ["Ni", 2.08, 10.16, 7.9], ["Ni", 9.12, 4.94, 11.12], ["Ni", 6.24, 10.4, 0.41], ["Ni", 6.35, 9.99, 7.82], ["Ni", 3.14, 0.55, 3.53], ["Ni", 7.09, 7.7, 8.44], ["Ni", 1.02, 0.32, 2.41], ["Ni", 11.3, 5.55, 10.22], ["Ni", 11.6, 9.85, 8.76]]}, "run_times": ["melting and quenching, on the learned potential PET-MAD-XS, 3 runs (144 atoms): 1,101 to 1,273 s each on 4 vCPUs (Intel Xeon).", "relaxations with the learned potential PET-MAD, and not DFT, 4 runs (144 to 192 atoms): 22 to 34 s each on 4 vCPUs (Intel Xeon).", "PBEsol test for moments, in VASP, 4 runs (144 to 192 atoms): 825 to 1,169 s each on 32 vCPUs (AMD EPYC, Intel Xeon).", "PBEsol relaxation, in VASP, 6 runs (144 to 192 atoms): 362 to 2,662 s each on 32 vCPUs (AMD EPYC, Intel Xeon).", "r²SCAN single point with optical matrix elements, in VASP, 6 runs (144 to 192 atoms): 2,745 to 5,613 s each on 32 vCPUs (AMD EPYC, Intel Xeon).", "PBEsol single point with optical matrix elements, in VASP, 6 runs (144 to 192 atoms): 1,094 to 3,273 s each on 32 vCPUs (AMD EPYC, Intel Xeon).", "LDA single point with optical matrix elements, in VASP, 6 runs (144 to 192 atoms): 1,845 to 3,419 s each on 32 vCPUs (AMD EPYC, Intel Xeon)."]}